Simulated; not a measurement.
{"formula": "LaSc3Al8", "space_group": "R3m", "property": "electric field gradients and quadrupole couplings", "method": {"name": "r²SCAN", "program": "dft", "known_error": "In our tests on 74 crystals, 83 quadrupole couplings of various elements lay typically 10% from the measured ones, and within 25% four times in five, though small ones can be far off."}, "notes": ["The gradients are for atoms at rest. Vzz is the tensor's principal value of largest size. A coupling is the size of eQVzz/h, for the isotope's tabulated quadrupole moment Q (Stone, IAEA, INDC(NDS)-0833, 2021). A site's number counts its element's sites in the structure's order."], "caution": "Some of these results are doubtful; see the notes after them.", "values": {"sites": {"La": {"Vzz_1e21_V_per_m2": -4.18, "asymmetry": 0.0, "isotope": "139La", "quadrupole_coupling_size_MHz": 20.8, "highest_NQR_line_MHz": 4.47}, "Sc1": {"Vzz_1e21_V_per_m2": 0.49, "asymmetry": 0.0, "isotope": "45Sc", "quadrupole_coupling_size_MHz": 2.63, "highest_NQR_line_MHz": 0.563}, "Sc2": {"Vzz_1e21_V_per_m2": -0.01}, "Sc3": {"Vzz_1e21_V_per_m2": -0.51, "asymmetry": 0.0, "isotope": "45Sc", "quadrupole_coupling_size_MHz": 2.72, "highest_NQR_line_MHz": 0.583}, "Al1": {"Vzz_1e21_V_per_m2": 1.56, "asymmetry": 0.0, "Vzz_axis": "along c", "isotope": "27Al", "quadrupole_coupling_size_MHz": 5.53, "highest_NQR_line_MHz": 1.66}, "Al2": {"Vzz_1e21_V_per_m2": 0.29, "asymmetry": 0.0, "Vzz_axis": "along c", "isotope": "27Al", "quadrupole_coupling_size_MHz": 1.04, "highest_NQR_line_MHz": 0.311}, "Al3": {"Vzz_1e21_V_per_m2": -1.01, "asymmetry": 0.61, "Vzz_axis": "at right angles to c", "isotope": "27Al", "quadrupole_coupling_size_MHz": 3.56, "highest_NQR_line_MHz": 1.01}, "Al4": {"Vzz_1e21_V_per_m2": 0.7, "asymmetry": 0.78, "Vzz_axis": "at 30° to its shortest bond (to Al)", "isotope": "27Al", "quadrupole_coupling_size_MHz": 2.49, "highest_NQR_line_MHz": 0.684}}}, "structure": {"cell": {"a": 5.44, "c": 26.954}, "sites": [["La", "3a", 0, 0, 0], ["Sc", "3a", 0, 0, 0.1265], ["Sc", "3a", 0, 0, 0.501], ["Sc", "3a", 0, 0, 0.6218], ["Al", "3a", 0, 0, 0.3119], ["Al", "3a", 0, 0, 0.8134], ["Al", "9b", 0.1655, 0.8345, 0.3999], ["Al", "9b", 0.168, 0.832, 0.8933]], "relaxed_in": "r²SCAN", "starting_structure": "a calculated one from the Alexandria database"}, "ground_state": {"method": "r²SCAN", "program": "dft", "energy_above_hull_meV_per_atom": 39, "magnetic_order": "none"}, "notes_on_the_results": {"notes": ["By Löwdin's projections, Al1's p orbital along the axis of Vzz holds 0.64 electrons, and the two across it 0.83 each on average; Al3's p orbital along the axis of Vzz holds 0.85 electrons, and the two across it 0.75 each on average; Al4's p orbital along the axis of Vzz holds 0.68 electrons, and the two across it 0.86 each on average. These counts move charge from anions to cations, so they compare only between sites with like neighbours, and to about 0.03 electron. In our tests an imbalance of under 0.2 electron followed the gradient poorly.", "At La, Sc1, Sc2 and Sc3, a coarser mesh of k-points may change the gradient by up to a quarter, or by 0.04 × 10²¹ V/m² where it is small.", "At Sc2 the asymmetry comes out as 0.00, and 45Sc's coupling and highest NQR line as 0.04 and 0.009 MHz. Only Vzz is given as a value, and it shows only that the gradient is near zero, since in a metal so small a one may be mostly the k-mesh's noise."]}, "run_times": {"this_property": ["r²SCAN single point with electric field gradients (12 atoms, 864 k-points): 9 s on 16 vCPUs (AMD EPYC).", "r²SCAN single point with electric field gradients (12 atoms, 500 k-points): 23 s on 4 vCPUs (AMD EPYC).", "r²SCAN single point (12 atoms, 500 k-points): 29 s on 4 vCPUs (AMD EPYC).", "Together these used 5.9 vCPU-minutes."]}}